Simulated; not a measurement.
{"formula": "HfPdSn", "space_group": "F-43m", "property": "spin–orbit splittings at the band edges", "method": {"name": "r²SCAN with spin–orbit coupling", "program": "dft", "known_error": "In our tests on 11 semiconductors with no atom heavier than tellurium, r²SCAN's split-off energies were typically 5% under the measured ones (in Carrier and Wei, arXiv:cond-mat/0403409), while its gaps are usually too narrow, and its spin splittings have had only one test against measurement (Sakano et al., arXiv:1205.3005)."}, "notes": ["The bands, and so the gap, were made self-consistent with spin–orbit coupling, with no atom moved.", "Coordinates of k are in the reciprocal axes of the conventional cell.", "The remaining notes are on the crystal's structure and ground state.", "In an intermetallic compound, boride, carbide or silicide of a transition metal, the gap in r²SCAN can be too wide as well as too narrow."], "structure": {"cell": {"a": 6.323}, "sites": [["Hf", "4a", 0, 0, 0], ["Pd", "4c", 0.25, 0.25, 0.25], ["Sn", "4b", 0.5, 0.5, 0.5]], "relaxed_in": "r²SCAN", "starting_structure": "a measured one from the Crystallography Open Database"}, "values": {"r²SCAN_gap_without_the_coupling_eV": 0.48, "r²SCAN_gap_with_the_coupling_eV": 0.47, "valence_top_at": "near k = (0.08, 0.08, 0)", "conduction_bottom_at": "X", "valence_split_off_energy_eV": 0.001, "valence_spin_splitting_meV": 37, "conduction_spin_splitting_meV": 0, "conduction_spin_splitting_coefficient_α_eV_Å": 0.06}, "ground_state": {"method": "r²SCAN", "program": "dft", "energy_above_hull_meV_per_atom": 0, "magnetic_order": "none"}, "notes_on_the_results": {"notes": ["Without the coupling, the valence edge at Γ is a threefold level. The coupling splits it by under 3.0 meV.", "Without the coupling, the conduction edge isn't a threefold level that lies clear of the other bands, so it gets no split-off energy.", "Spins at the valence edge: the band's two branches lie 37 meV apart. The edge lies 0.117 Å⁻¹ from Γ, where time reversal makes them meet, and 11 meV higher than the band there. At Γ the level is fourfold, or nearly, so no one Rashba coefficient describes it.", "Spins at the conduction edge: the band's two branches lie within 1 meV of each other. Near X they part by 2αk, with a linear coefficient α of 0.06 eV Å across [1 0 0] and next to nothing along it. The spins turn the opposite way to k as k goes round the point, in Dresselhaus's pattern. Their component along any one axis makes up at most 50% of their squared length, with each direction of k weighted by its splitting squared. The points that are equivalent to it, or nearly, have other axes, and over them all the share is 33%."]}, "run_times": {"this_property": ["r²SCAN+SOC single point with band energies (3 atoms, 6×6×6 k-mesh, with a search for the band edges): 45 s on 4 vCPUs (Intel Xeon)."]}}